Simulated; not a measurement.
{"formula": "Rb2KNpCl6", "space_group": "P2_1/c", "property": "refractive index and optical absorption", "method": {"name": "r²SCAN+rVV10 by independent particles, moved to HSE06's gap, without excitons, local fields, phonons or spin–orbit coupling", "program": "dft", "known_error": "We have no test on magnets, and in our tests on 54 other crystals with direct gaps over 1.2 eV, it missed the refractive index measured below the gap by 3% on average."}, "notes": ["Spin–orbit coupling, which is left out, splits a partly filled f shell, and may change the gap and this spectrum markedly.", "The onsets share the error of HSE06's gap. We have no test on such magnets, and in our tests on four magnetic dioxides of actinides HSE06 missed the measured gap by 0.3 eV on average.", "Coordinates of k are in the reciprocal axes of the conventional cell.", "The remaining notes are on the crystal's structure and ground state.", "A partly filled 5f shell has several states in r²SCAN, and a calculation can end in one that is up to 0.1 eV per atom above the lowest, with another gap and another ranking of the magnetic orders.", "The ground state's moments on neptunium are the spins alone, without the orbital moments that spin–orbit coupling brings. The real moments on neptunium, and their order, may be quite different, or they may vanish.", "r²SCAN puts the filled 5f levels of neptunium too high and the empty ones too low, so the real gap may be much wider than r²SCAN's, as it was by 1.5 to 2 eV in our tests of three dioxides.", "With spin–orbit coupling a gap in r²SCAN+rVV10 is usually too narrow, so it needn't be nearer the real one than the gap without.", "r²SCAN+rVV10 can choose the wrong magnetic order, or give one to a crystal that really has none."], "caution": "Some of these results are doubtful; see the notes after them.", "structure": {"cell": {"a": 7.457, "b": 8.147, "c": 13.291, "beta": 125.34}, "sites": [["Rb", "4e", 0.2806, 0.0799, 0.7502], ["K", "2a", 0, 0, 0], ["Np", "2d", 0.5, 0, 0.5], ["Cl", "4e", 0.1439, 0.0452, 0.2622], ["Cl", "4e", 0.2568, 0.6804, 0.0552], ["Cl", "4e", 0.39, 0.2122, 0.0599]], "relaxed_in": "r²SCAN+rVV10", "starting_structure": "a calculated one from the Alexandria database"}, "values": {"refractive_index_at_long_wavelengths": 1.6, "electronic_permittivity": 2.56, "refractive_index_at_589_nm": 1.62, "refractive_index_at_589_nm_by_polarisation": {"at 14° from a": 1.61, "at 21° from c": 1.62, "along b": 1.63}, "birefringence_at_long_wavelengths": 0.016, "birefringence_at_589_nm": 0.018, "abbe_number": 46, "onset_of_direct_absorption_at_1_per_μm_eV": 5.0, "onset_above_band_gap_eV": 1.18, "onset_of_direct_absorption_at_10_per_μm_eV": 5.07, "direct_absorption_at_589_nm_per_μm": 0, "efficiency_of_an_ideal_solar_cell_0.5_μm_thick_by_direct_absorption_percent": 0.0}, "ground_state": {"method": "r²SCAN+rVV10", "program": "dft", "energy_above_hull_meV_per_atom": 36, "magnetic_order": "ferromagnetic", "kind_of_order_is_decided_in_this_method": false}, "notes_on_the_results": {"notes": ["Every transition is moved up by 1.92 eV, which makes the least direct gap 3.83 eV, as in HSE06. That is also its band gap, to within 0.02 eV.", "The transition across r²SCAN+rVV10's least direct gap, at the zone-boundary point k = (0.5, 0, −1), is forbidden or nearly so: its Kane energy 2|p|²/m is under 0.01 eV. No transition at that point up to 3.0 eV higher has a mean Kane energy of 1 eV.", "Direct absorption that is under 1 per μm, but can still matter in a thick piece, begins at the least direct gap of 3.83 eV.", "Some polarisation reaches 1 per μm at 4.98 eV, and at 5.16 eV all of them do, a spread of 0.18 eV. The first polarisation lies along b and the last at 8° from a, 90° apart.", "Up to 11 eV, the mean ε₂, smoothed by 0.1 eV, has peaks of 1.1 at 5.4 eV, 0.55 at 7.2 eV, 3.6 at 8.8 eV and 2.8 at 9.3 eV.", "The shift exceeds the gap that it corrects, so the strength of the absorption near the edge is uncertain. Where that absorption is strong, the index is uncertain too, even at long wavelengths. In a magnet one shift for all transitions is crude, and those within an ion's own shell, which colour many such crystals, are missing. With Np, spin–orbit coupling could lower the edge by anything from almost nothing to about 1.2 eV, and no value from this spectrum is corrected for that. If p, d or f levels of Np form a band edge, spin–orbit coupling mixes them, which can brighten a weak or forbidden transition, though not one that parity forbids, and can shrink the spread between polarisations. r²SCAN+rVV10 misplaces the f levels of Np, so the transitions from or to them are unreliable.", "The remaining notes are on the crystal's structure and ground state.", "The magnetic order is undecided, since the lowest states are too close to rank with confidence. The spins lie 7.5 Å or more apart and hardly couple, so they would be paramagnetic at all but the lowest temperatures."]}, "run_times": {"this_property": ["HSE06 single point with band energies, 2 runs (20 atoms, 12 k-points, bands at 6 k-points, spin-polarised): 11 to 12 min each on 32 vCPUs (Intel Xeon).", "PBEsol+U single point, 3 runs (20 atoms, 4 k-points, spin-polarised): 44 s to 2.8 min each on 4 vCPUs (Intel Xeon), summing to 4.9 min.", "PBEsol+U search for the lowest filling of the orbitals (20 atoms, 4 k-points, spin-polarised, light settings): 9.0 min on 4 vCPUs (Intel Xeon).", "r²SCAN+rVV10 single point with independent-particle optics, 2 runs (20 atoms, 64 k-points, spin-polarised): 2.8 min (1 k-point for the optics, 64 empty bands) and 30 min (137 empty bands, k·p interpolation between the k-points) on 16 vCPUs (AMD EPYC).", "Together these used 21 vCPU-hours."]}}